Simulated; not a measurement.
{"material": "amorphous Si₀.₉Er₀.₁O₁.₆₇N₀.₁₉ on GaN", "family": "amorphous insulators on GaN and silicon carbide", "design": {"channel": "GaN", "host": "Si", "guest": "Er", "share": 0.1, "nitrogen": 0.1}, "what": "one cell of amorphous Si₀.₉Er₀.₁O₁.₆₇N₀.₁₉", "formula": "Er4N8O66Si36", "method": "Quenched from the melt with the learned potential PET-MAD, which also gave the vibrations, and relaxed with its cell in r²SCAN (our DFT code). The gap with vibrations is from one snapshot, so its difference from the gap at rest is noisy. A gap is at Γ. It passes over one filled level for every 20 anions, and up to as many empty ones that are spread over fewer than ten atoms. The optical permittivity is from r²SCAN in VASP.", "check_against_measurements": {"summary": "Barriers for holes were compared with 18 photoemission values from three groups, mostly of simple oxides on GaN. A change of insulator within one group's values was 0.63 eV off, against 1.03 eV for predicting no change, but among the metal oxides alone it was hardly better than predicting no change. Barriers for electrons failed the same check (1.6 eV off, no better than no change), and oxynitrides, the interface's own dipole and the other properties are unchecked.", "properties": {"barrier for holes": {"bar": "missed, with an error in a change of 0.63 eV, where 0.5 was allowed and predicting no change gives 1.03", "least_change_taken_as_resolved": "0.65 eV"}}, "failed": {"barrier for electrons": "an error in a change of 1.63 eV, against a bar of 0.50 and 1.60 for predicting no change"}}, "known_limit": "Against 12 measured cases on GaN and SiC, ten of this method's conduction edges were within about 0.8 eV, as often high as low. MgO's was about 3 eV too low, and that of an oxide of Al and Ti 1.5 eV too high. So a change in the barrier for electrons between insulators was no better than predicting none. Where our DFT code holds a lanthanide's 4f shell in the core, it uses pslibrary's PAW files with an added f projector. That projector was set by agreement with VASP, so a repeat in VASP isn't wholly independent.", "caveats": ["The learned potential treated Er as Y. DFT has Er with its 4f shell in the core, so the edges leave out any 4f levels.", "By our own rule, a cell is partly crystallised if its cations' strongest Bragg peak is over half a perfect crystal's. Glassy ones have 0.15 to 0.4 of it, and some lie between.", "The hybrid's gaps of these glasses can miss those of real films by about 2 eV either way. Silica's is 9.9 eV against a measured 8.9 (Afanas'ev and Stesmans, 2000), and MgO's barriers on GaN are 2.3 eV for holes and 0.1 for electrons, against a measured 1.2 and 2.8 (Supardan and colleagues, 2019)."], "quench_ps": 13.8, "partly_crystallised": false, "density_g_cm3": 2.716, "optical_permittivity_zz": 2.34, "gap_ev": {"r2scan": 5.137, "hse06": 6.065, "dielectric_dependent_pbe0": 8.437, "dielectric_dependent_pbe0_with_vibrations": 7.795}, "cations": {"Er": {"anions_around": 5.25, "median_bond_angstrom": 2.234}, "Si": {"anions_around": 3.917, "median_bond_angstrom": 1.629}}, "largest_force_left_ev_angstrom": 0.052, "structure_from_learned_potential": {"lattice_angstrom": [[12.073, 0.0, 0.0], [0.0, 12.073, 0.0], [0.0, 0.0, 12.073]], "sites_fractional": [["O", 0.6861, 0.9824, 0.9942], ["Er", 0.1595, 0.1533, 0.8738], ["N", 0.2591, 0.9244, 0.2524], ["O", 0.5941, 0.5659, 0.951], ["Si", 0.5596, 0.0222, 0.9849], ["O", 0.6297, 0.0713, 0.2923], ["Si", 0.6539, 0.3813, 0.4356], ["O", 0.6524, 0.8675, 0.215], ["Si", 0.2449, 0.5522, 0.5182], ["O", 0.0237, 0.1367, 0.9774], ["O", 0.0781, 0.2387, 0.3403], ["Si", 0.4555, 0.4396, 0.5728], ["O", 0.8637, 0.16, 0.6977], ["Si", 0.4493, 0.6754, 0.4597], ["O", 0.8146, 0.1303, 0.4001], ["O", 0.4624, 0.7678, 0.5514], ["Si", 0.9816, 0.1213, 0.1019], ["Si", 0.5883, 0.1518, 0.7811], ["N", 0.6663, 0.271, 0.7567], ["Si", 0.1099, 0.7553, 0.5492], ["O", 0.7921, 0.1497, 0.9039], ["O", 0.9977, 0.3481, 0.5329], ["O", 0.3972, 0.3251, 0.5213], ["O", 0.7616, 0.6691, 0.8393], ["O", 0.1869, 0.5227, 0.3986], ["Si", 0.6922, 0.9971, 0.6057], ["O", 0.4737, 0.7472, 0.9897], ["O", 0.5701, 0.6426, 0.4126], ["Si", 0.7027, 0.5554, 0.8732], ["N", 0.5999, 0.4115, 0.5561], ["O", 0.5188, 0.0228, 0.1147], ["Si", 0.6989, 0.6116, 0.3934], ["O", 0.166, 0.5122, 0.0333], ["N", 0.0016, 0.123, 0.5291], ["O", 0.4738, 0.9218, 0.3114], ["O", 0.2117, 0.4681, 0.6153], ["O", 0.4396, 0.9512, 0.6569], ["Si", 0.513, 0.8361, 0.6559], ["Si", 0.0118, 0.8541, 0.3442], ["O", 0.0521, 0.4257, 0.2455], ["O", 0.9909, 0.4053, 0.9844], ["Si", 0.3081, 0.232, 0.5358], ["Si", 0.918, 0.658, 0.4456], ["O", 0.9153, 0.7651, 0.3629], ["Er", 0.069, 0.3972, 0.6907], ["Si", 0.5678, 0.9714, 0.2289], ["Si", 0.3809, 0.0641, 0.6882], ["O", 0.1862, 0.9365, 0.04], ["O", 0.6925, 0.475, 0.3558], ["O", 0.0929, 0.8447, 0.873], ["O", 0.7923, 0.4818, 0.941], ["Si", 0.5731, 0.6722, 0.0292], ["O", 0.5618, 0.1377, 0.9127], ["O", 0.9899, 0.6581, 0.0301], ["Si", 0.4433, 0.8195, 0.8784], ["Si", 0.9084, 0.4418, 0.8879], ["O", 0.6381, 0.8755, 0.6093], ["O", 0.955, 0.2363, 0.1682], ["O", 0.022, 0.0092, 0.7387], ["Si", 0.8988, 0.0482, 0.4668], ["Si", 0.3573, 0.8573, 0.3059], ["O", 0.9707, 0.5626, 0.3686], ["Si", 0.1246, 0.3884, 0.0053], ["Si", 0.991, 0.1227, 0.6716], ["N", 0.3931, 0.5493, 0.5088], ["O", 0.0768, 0.2138, 0.721], ["O", 0.1734, 0.3345, 0.8925], ["O", 0.8214, 0.9855, 0.5618], ["O", 0.0521, 0.8588, 0.2163], ["O", 0.0818, 0.0629, 0.1737], ["O", 0.5537, 0.6637, 0.1637], ["O", 0.1103, 0.8263, 0.4328], ["Si", 0.6819, 0.1293, 0.3982], ["Si", 0.1994, 0.8314, 0.9556], ["N", 0.5095, 0.768, 0.7721], ["O", 0.9557, 0.5204, 0.787], ["O", 0.1963, 0.7228, 0.0324], ["O", 0.6646, 0.0527, 0.7269], ["O", 0.8828, 0.3319, 0.8124], ["Si", 0.6119, 0.3909, 0.7021], ["O", 0.9267, 0.7975, 0.757], ["Si", 0.1107, 0.629, 0.0772], ["Er", 0.8554, 0.6521, 0.6774], ["O", 0.4793, 0.9461, 0.9138], ["Si", 0.6663, 0.7378, 0.1888], ["N", 0.789, 0.6276, 0.4954], ["Si", 0.8095, 0.034, 0.9756], ["O", 0.3383, 0.1098, 0.5621], ["O", 0.1486, 0.3025, 0.111], ["O", 0.119, 0.8405, 0.6529], ["O", 0.1864, 0.2595, 0.513], ["Si", 0.0861, 0.5372, 0.3083], ["O", 0.2833, 0.0709, 0.7738], ["O", 0.4764, 0.4185, 0.7068], ["Si", 0.0617, 0.2978, 0.2186], ["O", 0.308, 0.829, 0.8797], ["O", 0.2228, 0.6811, 0.5476], ["O", 0.649, 0.2618, 0.3875], ["N", 0.9967, 0.6753, 0.5602], ["Si", 0.1494, 0.9448, 0.1721], ["O", 0.4732, 0.1611, 0.7146], ["O", 0.8605, 0.0615, 0.0978], ["Er", 0.879, 0.766, 0.9437], ["O", 0.7367, 0.6717, 0.2786], ["O", 0.9535, 0.9708, 0.3756], ["Si", 0.0543, 0.245, 0.4724], ["O", 0.1197, 0.6254, 0.2134], ["O", 0.6345, 0.0801, 0.5132], ["O", 0.6799, 0.4951, 0.7529], ["Si", 0.8025, 0.227, 0.7961], ["O", 0.3727, 0.7361, 0.3617], ["O", 0.7028, 0.7296, 0.0546], ["Si", 0.0369, 0.874, 0.7535], ["O", 0.88, 0.9382, 0.9219]]}, "structure_after_r2scan": {"lattice_angstrom": [[12.181, 0.232, 0.111], [0.232, 12.195, 0.424], [0.111, 0.424, 11.74]], "sites_fractional": [["O", 0.6896, 0.9897, 0.0289], ["Er", 0.1622, 0.1602, 0.8634], ["N", 0.2643, 0.9205, 0.2431], ["O", 0.5941, 0.5657, 0.9693], ["Si", 0.5627, 0.0179, 0.999], ["O", 0.6278, 0.0714, 0.2941], ["Si", 0.6505, 0.3789, 0.4384], ["O", 0.6337, 0.8618, 0.2326], ["Si", 0.2449, 0.5541, 0.5155], ["O", 0.0269, 0.1471, 0.9702], ["O", 0.0982, 0.2351, 0.3351], ["Si", 0.4479, 0.4336, 0.5786], ["O", 0.8548, 0.1689, 0.6916], ["Si", 0.4571, 0.6726, 0.4706], ["O", 0.8083, 0.1382, 0.3921], ["O", 0.4732, 0.7591, 0.5631], ["Si", 0.9893, 0.1289, 0.101], ["Si", 0.5907, 0.144, 0.7811], ["N", 0.662, 0.2651, 0.7613], ["Si", 0.1079, 0.755, 0.5446], ["O", 0.7921, 0.1394, 0.9083], ["O", 0.0069, 0.3495, 0.5206], ["O", 0.3868, 0.3306, 0.5244], ["O", 0.7558, 0.6622, 0.8365], ["O", 0.191, 0.5279, 0.3933], ["Si", 0.6949, 0.9952, 0.6091], ["O", 0.4588, 0.7381, 0.0056], ["O", 0.5785, 0.6353, 0.4254], ["Si", 0.6934, 0.5523, 0.8771], ["N", 0.5916, 0.4062, 0.5603], ["O", 0.5062, 0.0234, 0.1259], ["Si", 0.7077, 0.6067, 0.403], ["O", 0.1625, 0.5156, 0.0042], ["N", 0.9952, 0.127, 0.5222], ["O", 0.4644, 0.9364, 0.3364], ["O", 0.2081, 0.465, 0.6141], ["O", 0.4405, 0.9438, 0.6598], ["Si", 0.521, 0.831, 0.6619], ["Si", 0.0073, 0.862, 0.3371], ["O", 0.0564, 0.425, 0.2479], ["O", 0.9884, 0.4066, 0.9812], ["Si", 0.3128, 0.2283, 0.5313], ["Si", 0.9222, 0.6609, 0.443], ["O", 0.9128, 0.7747, 0.3598], ["Er", 0.0656, 0.3939, 0.6818], ["Si", 0.5595, 0.9747, 0.245], ["Si", 0.3905, 0.0635, 0.6732], ["O", 0.1885, 0.9401, 0.0287], ["O", 0.708, 0.4735, 0.3669], ["O", 0.1025, 0.8547, 0.8619], ["O", 0.7866, 0.4746, 0.9439], ["Si", 0.5662, 0.6694, 0.043], ["O", 0.5578, 0.1305, 0.9159], ["O", 0.9908, 0.6627, 0.0151], ["Si", 0.4502, 0.8198, 0.8883], ["Si", 0.8998, 0.4339, 0.8845], ["O", 0.6425, 0.8757, 0.6111], ["O", 0.965, 0.2417, 0.167], ["O", 0.0028, 0.005, 0.7319], ["Si", 0.897, 0.0549, 0.4607], ["Si", 0.3596, 0.8633, 0.3149], ["O", 0.9761, 0.5717, 0.3618], ["Si", 0.1224, 0.3935, 0.9871], ["Si", 0.9802, 0.1247, 0.6683], ["N", 0.3919, 0.5502, 0.5127], ["O", 0.0636, 0.2096, 0.7187], ["O", 0.1628, 0.3389, 0.8698], ["O", 0.8232, 0.9876, 0.5619], ["O", 0.0533, 0.8675, 0.2071], ["O", 0.094, 0.0688, 0.1694], ["O", 0.5543, 0.6578, 0.1827], ["O", 0.1076, 0.8284, 0.4231], ["Si", 0.6768, 0.1352, 0.3948], ["Si", 0.2053, 0.839, 0.9453], ["N", 0.5228, 0.7655, 0.7872], ["O", 0.9458, 0.5104, 0.7741], ["O", 0.2002, 0.7223, 0.0162], ["O", 0.6702, 0.0443, 0.7341], ["O", 0.8737, 0.3257, 0.8184], ["Si", 0.602, 0.3875, 0.7117], ["O", 0.9264, 0.7942, 0.7648], ["Si", 0.1131, 0.6297, 0.0567], ["Er", 0.8614, 0.655, 0.6794], ["O", 0.4998, 0.9343, 0.9286], ["Si", 0.6582, 0.7382, 0.1981], ["N", 0.798, 0.6248, 0.5022], ["Si", 0.813, 0.0295, 0.9948], ["O", 0.3681, 0.1107, 0.536], ["O", 0.1547, 0.3103, 0.1003], ["O", 0.1095, 0.8412, 0.6429], ["O", 0.1877, 0.2415, 0.5237], ["Si", 0.0899, 0.5365, 0.3021], ["O", 0.2827, 0.0915, 0.7451], ["O", 0.466, 0.4076, 0.7171], ["Si", 0.0699, 0.3016, 0.2127], ["O", 0.3187, 0.8488, 0.8744], ["O", 0.2217, 0.6806, 0.5454], ["O", 0.6365, 0.2669, 0.3829], ["N", 0.9998, 0.6746, 0.5586], ["Si", 0.1546, 0.9474, 0.1644], ["O", 0.4812, 0.1514, 0.707], ["O", 0.8733, 0.0662, 0.1079], ["Er", 0.8611, 0.7596, 0.9446], ["O", 0.7421, 0.6717, 0.2816], ["O", 0.9514, 0.979, 0.3688], ["Si", 0.0615, 0.2429, 0.4679], ["O", 0.1247, 0.6181, 0.1952], ["O", 0.6336, 0.0835, 0.5167], ["O", 0.6594, 0.4899, 0.7642], ["Si", 0.7974, 0.2247, 0.7992], ["O", 0.3842, 0.7399, 0.3684], ["O", 0.6883, 0.7372, 0.0575], ["Si", 0.0313, 0.8733, 0.7489], ["O", 0.8762, 0.9273, 0.9456]]}, "run_times": ["r²SCAN and HSE06 on the channel's crystal in our DFT code (4 atoms): 11 s on 16 vCPUs (Intel Xeon).", "melt, quench and vibrations of the glass with PET-MAD, 6 runs (114 atoms): 1,240 to 2,476 s each on 4 vCPUs (AMD EPYC, Intel Xeon).", "r²SCAN relaxation of the glass in our DFT code, 6 runs (114 atoms): 163 to 349 s each on 16 vCPUs (AMD EPYC, Intel Xeon).", "levels of the glass in our DFT code, once with HSE06 and twice with dielectric-dependent PBE0, 6 runs (114 atoms): 225 to 334 s each on 16 vCPUs (AMD EPYC, Intel Xeon).", "melt and quench of the insulator on the channel with PET-MAD, 10 runs (297 atoms): 1,537 to 3,090 s each on 16 vCPUs (AMD EPYC).", "r²SCAN relaxation of the stack in our DFT code, 10 runs (387 atoms): 338 to 2,160 s each on 16 vCPUs (AMD EPYC, Intel Xeon)."]}